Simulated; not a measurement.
{"formula": "Sr2ZnSn2OS6", "space_group": "P-42_1m", "property": "relaxed structure and ground state", "method": {"name": "AM05", "program": "VASP 6.6.1", "in_general": "The crystal is relaxed with density functional theory in VASP, a plane-wave PAW code, using AM05, a GGA functional, with spin. DFT starts from a learned potential's guess (PET-MAD or PET-OMat) where that lies near the starting structure, and from the starting structure too where the guess goes far. A few collinear magnetic orders are tried wherever a moment survives, and the relaxation keeps the starting symmetry unless such an order lowers it. All this is at 0 K, for perfectly ordered crystals, without zero-point energy, spin–orbit coupling, a Hubbard U or long-range dispersion forces. VASP gives the energies, forces and stresses, and our own optimiser moves the atoms and the cell, with the stress corrected for the finite cutoff."}, "structure": {"cell": {"a": 9.675, "c": 6.323}, "sites": [["Sr", "4e", 0.1562, 0.6562, 0.4902], ["Zn", "2a", 0, 0, 0], ["Sn", "4e", 0.3664, 0.8664, 0.9322], ["O", "2c", 0, 0.5, 0.2115], ["S", "4e", 0.3662, 0.8662, 0.3018], ["S", "8f", 0.0635, 0.1629, 0.2504]], "relaxed_in": "AM05", "starting_structure": "a measured one from the Crystallography Open Database", "before_relaxation": {"space_group": "P-42_1m", "cell": {"a": 9.664, "c": 6.33}, "sites": [["Sr", "4e", 0.1571, 0.6571, 0.4916], ["Zn", "2a", 0, 0, 0], ["Sn", "4e", 0.3664, 0.8664, 0.9294], ["O", "2c", 0, 0.5, 0.2106], ["S", "4e", 0.366, 0.866, 0.296], ["S", "8f", 0.0637, 0.1642, 0.2521]]}}, "values": {"volume_Å3_per_atom": 24.66, "density_g_per_cm3": 3.85, "band_gap_eV": 1.97, "least_direct_gap_eV": 2.0, "magnetic_order": "none"}, "measured": ["The calculation began from the structure of COD 1566786 (Cheng et al., Chemical Science, 2022, doi:10.1039/D2SC00099G)."], "notes_on_the_results": {"notes": ["Relaxed Sr₂ZnSn₂OS₆: space group P-42_1m, 24 atoms in the primitive cell, 24.66 Å³ per atom, 3.85 g/cm³", "Neighbours: Sr has 1 O at 2.77 Å and 7 S (3 at 3.11, 2 at 3.14 and 2 at 3.17 Å). Zn has 4 S at 2.32 Å [ZnS₄ tetrahedron, angles 94 to 118°]. Sn has 1 O at 2.04 Å and 3 S (1 at 2.34 and 2 at 2.38 Å) [SnOS₃ tetrahedron, angles 97 to 119°]. O has 2 Sn at 2.04 Å (127° apart) and 2 Sr at 2.77 Å. S1 has 1 Sn at 2.34 Å and 3 Sr at 3.11 Å. S2 has 1 Zn at 2.32 Å, 1 Sn at 2.38 Å (Zn–S–Sn 108°) and 2 Sr at 3.14 and 3.17 Å. The shortest Sn–Sn distance is 3.66 Å, Zn–Sn 3.80 Å and Sr–Sn 3.88 Å.", "Elemental O couldn't be calculated in AM05, so there is no formation energy.", "Elemental S couldn't be calculated in AM05, so there is no formation energy.", "Magnetism: no moments survive from a start with parallel spins.", "Band gap (AM05): 1.97 eV, indirect, from M to Γ. The least direct gap is 2.00 eV, at Γ."]}, "run_times": {"this_calculation": ["The learned potential PET-MAD, first guess at the structure, which DFT may not use (24 atoms): 14 s on 4 vCPUs (AMD EPYC).", "VASP, AM05 single point, 2 runs (24 atoms): 1.9 min (8 k-points, spin-polarised, light settings) and 2.1 min (45 k-points) on 32 vCPUs.", "The learned potential PET-OMat, finite-difference Hessian to precondition DFT's relaxation (24 atoms): 13 s on 4 vCPUs (AMD EPYC).", "VASP, AM05 relaxation (24 atoms, 8 k-points, 3 steps): 2.5 min on 32 vCPUs (Intel Xeon).", "VASP, AM05 single point with band energies (24 atoms, 16 k-points, bands at 50 k-points): 13 min on 32 vCPUs (AMD EPYC).", "Together these used 11 vCPU-hours."]}}